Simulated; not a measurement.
{"formula": "BiVO2(SeO3)2", "space_group": "P2_1/c", "property": "the gap, split-off energies, and Rashba and valley splittings of an insulator", "method": {"name": "a study of the band edges with spin–orbit coupling, starting from the crystal as relaxed in r²SCAN", "program": "dft", "settings": {"functional": "r2SCAN"}, "run_in": "r²SCAN with spin–orbit coupling", "as_run": ["The DFT code calculated the crystal again in r²SCAN with spin–orbit coupling, self-consistently and with no atom moved."], "in_general": "The DFT code finds the band edges self-consistently with spin–orbit coupling, on the ground state's structure. A Rashba or other linear coefficient is half the slope at which the spins' branches part, from where time reversal joins them. In r²SCAN, split-off energies lie typically 5% under the measurements in Carrier and Wei (arXiv:cond-mat/0403409). One giant Rashba splitting matches Sakano's photoemission (arXiv:1205.3005). The gaps are too narrow. The DFT code gives the levels and spins. Our own scripts take their differences and slopes, and take the crystal field out of a split-off energy by Hopfield's model."}, "notes": ["The DFT code calculated the crystal again in r²SCAN with spin–orbit coupling, self-consistently and with no atom moved.", "The crystal has an inversion, which with time reversal keeps every level twofold, so no band's spins are split."], "structure": {"cell": {"a": 6.836, "b": 7.13, "c": 27.323, "beta": 90.32}, "sites": [["Bi", "4e", 0.0726, 0.234, 0.2876], ["Bi", "4e", 0.3831, 0.7288, 0.3197], ["V", "4e", 0.3692, 0.0387, 0.5565], ["V", "4e", 0.394, 0.5216, 0.5583], ["Se", "4e", 0.0193, 0.2497, 0.4244], ["Se", "4e", 0.111, 0.2336, 0.1686], ["Se", "4e", 0.2096, 0.7488, 0.9565], ["Se", "4e", 0.4577, 0.7343, 0.1824], ["O", "4e", 0.0111, 0.5911, 0.8015], ["O", "4e", 0.0269, 0.564, 0.3033], ["O", "4e", 0.0424, 0.7373, 0.1352], ["O", "4e", 0.1065, 0.5617, 0.0522], ["O", "4e", 0.1122, 0.5586, 0.5561], ["O", "4e", 0.2006, 0.7443, 0.396], ["O", "4e", 0.3062, 0.2471, 0.0375], ["O", "4e", 0.3081, 0.2213, 0.2077], ["O", "4e", 0.3076, 0.7314, 0.2319], ["O", "4e", 0.3617, 0.5606, 0.4712], ["O", "4e", 0.3642, 0.558, 0.968], ["O", "4e", 0.3721, 0.0622, 0.3055], ["O", "4e", 0.373, 0.0947, 0.803], ["O", "4e", 0.4075, 0.0698, 0.6145], ["O", "4e", 0.4318, 0.0432, 0.1148], ["O", "4e", 0.4374, 0.7515, 0.5585]], "relaxed_in": "r²SCAN", "starting_structure": "a measured one from the Crystallography Open Database"}, "values": {"band_gap_with_spin–orbit_coupling_in_r²SCAN_in_eV": 2.51, "split-off_energy_of_the_valence_edge_in_r²SCAN_in_eV": null, "spin_splitting_at_the_valence_edge_in_r²SCAN_in_meV": 0, "linear_coefficient_of_the_valence_edge's_spin_splitting_in_r²SCAN_in_eV_Å": 0, "share_of_Rashba's_pattern_in_the_valence_edge's_spins_in_r²SCAN_in_%": 0, "share_of_the_valence_edge's_spins_on_one_axis_in_r²SCAN_in_%": null, "overall_share_of_the_valence_edge's_spins_on_one_axis_in_r²SCAN_in_%": null, "split-off_energy_of_the_conduction_edge_in_r²SCAN_in_eV": null, "spin_splitting_at_the_conduction_edge_in_r²SCAN_in_meV": 0, "linear_coefficient_of_the_conduction_edge's_spin_splitting_in_r²SCAN_in_eV_Å": 0, "share_of_Rashba's_pattern_in_the_conduction_edge's_spins_in_r²SCAN_in_%": 0, "share_of_the_conduction_edge's_spins_on_one_axis_in_r²SCAN_in_%": null, "overall_share_of_the_conduction_edge's_spins_on_one_axis_in_r²SCAN_in_%": null, "valley_splitting_of_the_valence_edge_in_r²SCAN_in_meV": 0}, "notes_on_the_results": {"notes": ["Band gap with the coupling: 2.51 eV, indirect, from a point near k = (0.5, 0.46, 0) to Γ, against 2.53 eV without it. Here k is in the reciprocal axes of the conventional cell.", "Without the coupling, neither edge is a threefold level that lies clear of the other bands, so no split-off energy is given."]}, "run_times": {"this_calculation": ["r²SCAN+SOC single point with band energies (96 atoms, 12 k-points, with a search for the band edges over many further k-points): 3.3 min on 16 vCPUs (AMD EPYC)."]}}